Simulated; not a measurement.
{"kind": "a ferroelectric domain wall's energy and its barrier to moving", "material": "Zr₀.₇₅Hf₀.₂₅O₂ (ordered, with one Hf in each 12-atom cell)", "phase": "the polar orthorhombic phase (Pca2₁), with its long axis a, its polar and spacer layers of oxygen stacked along b, and its polar axis c. Its non-polar parent is taken as the cubic fluorite", "condition": "on its own relaxed lattice", "wall": "180° wall on (100), with the tetragonal pattern kept and the polar layers shifted by half a cell", "domains": "B is A under the operation (a,−b,−c) about a cation's site of the cubic fluorite. The tetragonal pattern is the oxygen columns' alternating shift along a.", "route": "As the wall moves, each oxygen stays within its own tetrahedron of cations.", "method": "Plane-wave PAW DFT at 0 K, with no applied field and no zero-point energy, in our DFT code, whose builds are named with the runs below. The main method is r²SCAN+rVV10, on whose forces the structures were relaxed. The periodic cell has 120 sites and two walls, and is 53 Å long. Its first two vectors are the single domain's, and its third was free. The two domains were joined at a plane and relaxed, from 1 start. The learned potential PET-MAD then relaxed 15 shaken or shifted copies of one wall, and DFT tried 1 of the other forms that it found. The step is a climbing elastic band of 7 images, on which one wall moves by 5.26 Å to its next like place, everywhere at once. PET-MAD relaxed 6 starting paths, and DFT 2 of them, with steps that the potential proposed. For those starts and steps, a rough term for long-range electric fields was added to the potential. All that was done again in r²SCAN and PBEsol, each from its own relaxed crystal. The values in LDA and HSE06 are single points on the main method's structures, stretched to each one's own lattice, which tend to agree better than separate relaxations would. VASP 6.6.1 repeated the main method's points, with its own PAW potentials at 600 eV. Our DFT code's energies are on a 4×4×1 k-mesh through Γ, where the relaxations had it shifted, at a cutoff of 540 eV (510 in HSE06). Its search for lower electronic states was on for each of those points, which were closed shells, without spin. A real wall moves far more easily, by small nuclei and with the help of heat.", "numerical_checks": "In a few early wurtzites and PbTiO₃, VASP's wall energies and barriers on the same structures lay within 3% of these. In 19 walls a search three times as wide changed no energy by over 0.1%, and lowered no barrier by over 3.4 mJ/m² (7%). In short cells of 17 wurtzites and PbTiO₃ the RPA's wall energies lay 3 to 14% over r²SCAN's, and its barriers within 9%. In AgI, CuI and CuBr its energies were 25 to 290% higher, and its barriers up to 41%. In nine fluorites its energies lay within 3%, but for the Pbca wall's, which were about 10 mJ/m² (35 to 71%) lower, and its barriers were up to 54% higher. In longer cells GaN's values moved by under 1%, and the energy and barrier of PbTiO₃'s 90° wall by 1.5 and 11%.", "series": ["Domain walls in Zr₀.₇₅Hf₀.₂₅O₂ (ordered, with one Hf in each 12-atom cell), on its own relaxed lattice, changing the wall", "The 180° wall on (100), with the tetragonal pattern kept and the polar layers shifted by half a cell, moving so that each oxygen stays within its own tetrahedron of cations, in crystals of the fluorite family on their own lattices, changing the crystal"], "lab_check": "No measured wall energy, barrier or binding energy was found for HfO₂ or ZrO₂, so these values are unchecked. Of the first twelve 180° walls calculated in Hf₀.₅Zr₀.₅O₂, the main method's lowest is the one that is locally Pbca, which is the one that has been imaged (PMC8814215). That is a weak test, since earlier calculations agree. A preprint's line scans find more La at two of HfO₂'s walls than in the domains (arXiv:2603.15041), and our mark, set beforehand, was that La paired with a vacancy binds by over 0.05 eV at more than half of the walls. It does so at four of the six that were calculated, one of them by only 0.07 eV, and the other two give no binding, since the vacancy hops. That too is weak, as it tests only a sign, and our rule for telling a hop was settled after those runs.", "doubts": ["Some of these results are doubtful; see the notes after them."], "wall_energy_mJ_per_m2": {"r²SCAN+rVV10": 406.3, "r²SCAN": 355.1, "PBEsol": 383.2, "LDA": 442.2, "HSE06": 336.7, "r²SCAN+rVV10 in VASP": 405.2}, "barrier_to_one_step_mJ_per_m2": {"r²SCAN+rVV10": 12.1, "r²SCAN": 8.3, "PBEsol": 12.9, "LDA": 20.5, "r²SCAN+rVV10 in VASP": 12.9}, "frame": "The wall lies in the xy plane, with the domain A above it and B below, and a step moves it upwards, so that B grows. From the non-polar parent, A's cations are shifted against its anions towards +x, and B's towards −x, and at a 90° wall both towards +z as well. A row is a line of atoms along x.", "in_r²SCAN+rVV10": {"single_domain": {"lattice_Å": {"a": 5.261, "b": 5.05, "c": 5.073}, "change_of_polarisation_as_the_wall_passes_by_Berry_phases_µC_per_cm2": 107.8}, "expansion_across_the_wall_pm": 10, "offset_of_A's_cation_lattice_from_B's_along_x_and_y_pm": [-29, -3], "rows_across_the_wall": {"columns": "element, height above the wall (Å), shift along x (Å) from the middle of its four cations in the cubic parent", "rows": ["O -7.7 0.014", "O -7.7 0.540", "O -5.1 0.016", "O -5.1 0.477", "O -2.5 0.011", "O -2.5 0.406", "O 0.2 -0.166", "O 0.2 0.147", "O 2.8 -0.425", "O 2.8 -0.014", "O 5.4 -0.489", "O 5.4 -0.015", "O 8.0 -0.549", "O 8.0 -0.012"]}, "bonds_and_charges": {"about": "An ion's neighbours are the counter-ions within 1.27 times the mean of its three shortest bonds.", "in_a_domain": {"Zr": {"ions_by_number_of_neighbours": {"7": 3}, "shortest_mean_longest_bond_Å": [2.033, 2.16, 2.257], "least_and_most_Bader_charge": [2.69, 2.69]}, "O": {"least_and_most_Bader_charge": [-1.36, -1.34]}, "Hf": {"ions_by_number_of_neighbours": {"7": 1}, "shortest_mean_longest_bond_Å": [2.032, 2.144, 2.23], "least_and_most_Bader_charge": [2.73, 2.73]}}, "within_2.9_Å_of_the_wall": {"O": {"least_and_most_Bader_charge": [-1.38, -1.32]}, "Hf": {"ions_by_number_of_neighbours": {"7": 1}, "shortest_mean_longest_bond_Å": [2.034, 2.142, 2.292], "least_and_most_Bader_charge": [2.73, 2.73]}, "Zr": {"ions_by_number_of_neighbours": {"7": 3}, "shortest_mean_longest_bond_Å": [2.044, 2.175, 2.47], "least_and_most_Bader_charge": [2.69, 2.7]}}, "the_same_at_the_top_of_the_step": {"O": {"least_and_most_Bader_charge": [-1.37, -1.33]}, "Zr": {"ions_by_number_of_neighbours": {"7": 3}, "shortest_mean_longest_bond_Å": [2.04, 2.164, 2.412], "least_and_most_Bader_charge": [2.69, 2.7]}, "Hf": {"ions_by_number_of_neighbours": {"6": 1}, "shortest_mean_longest_bond_Å": [2.029, 2.116, 2.319], "least_and_most_Bader_charge": [2.72, 2.72]}}}, "step": {"wall's_area_in_the_cell_Å2": 25.6, "images'_energies_meV": [0, 6, 11, 17, 19, 19, 12, 7, 2], "share_of_the_step's_dipole_by_formal_charges": [0.0, 0.08, 0.2, 0.39, 0.44, 0.65, 0.81, 0.94, 1.0], "furthest_move": "O, by 0.77 Å", "order": "The cell's 4 moving rows go partly out of step.", "field_that_would_tilt_every_image_below_the_start_to_first_order_MV_per_cm": 0.77}}, "in_r²SCAN": {"lattice_Å": {"a": 5.276, "b": 5.061, "c": 5.087}, "change_of_polarisation_as_the_wall_passes_by_Berry_phases_µC_per_cm2": 103.6}, "in_PBEsol": {"lattice_Å": {"a": 5.249, "b": 5.042, "c": 5.063}, "change_of_polarisation_as_the_wall_passes_by_Berry_phases_µC_per_cm2": 108.9}, "band_edges": {"about": "On the k-mesh, with the potentials lined up in the middles of the domains.", "r²SCAN+rVV10": {"gap_of_a_single_domain_eV": 4.481, "gap_of_the_cell_with_walls_eV": 4.43, "shifts_of_its_valence_and_conduction_edges_eV": [0.0, -0.05]}, "HSE06": {"gap_of_a_single_domain_eV": 5.599, "gap_of_the_cell_with_walls_eV": 5.563, "shifts_of_its_valence_and_conduction_edges_eV": [0.0, -0.04]}}, "structure_in_r²SCAN+rVV10": {"about": "The atoms within 5.5 Å of the plane where the domains were joined, in Å.", "cell": [[5.073, 0.0, 0.0], [0.0, 5.05, 0.0], [0.013, -0.003, 52.812]], "atoms": ["Hf 0.154 0.104 -5.131", "Zr 2.702 2.471 -5.442", "O 1.905 4.112 -4.556", "O 4.427 4.120 -3.440", "O 1.434 1.434 -3.808", "O 3.975 1.457 -4.114", "Zr 0.131 2.476 -2.510", "Zr 2.696 0.089 -2.784", "O 1.821 3.558 -1.863", "O 4.302 3.588 -0.895", "O 1.389 1.155 -1.056", "O 3.944 1.158 -1.504", "Hf 0.033 0.112 0.130", "Zr 2.690 2.587 -0.113", "O 1.450 3.847 0.929", "O 3.929 3.831 1.580", "O 1.070 1.211 1.717", "O 3.682 1.231 1.058", "Zr -0.135 2.489 2.772", "Zr 2.509 -0.088 2.532", "O 1.155 3.896 3.734", "O 3.690 3.929 4.167", "O 0.727 1.480 4.508", "O 3.298 1.525 3.519", "Hf -0.127 -0.092 5.457", "Zr 2.428 2.585 5.163"]}, "notes_on_the_results": {"doubts": ["In r²SCAN+rVV10: Even in the middles of the domains, atoms lie up to 0.06 Å from the perfect crystal's places, so the two walls may feel each other.", "In r²SCAN: Even in the middles of the domains, atoms lie up to 0.06 Å from the perfect crystal's places, so the two walls may feel each other.", "In PBEsol: Even in the middles of the domains, atoms lie up to 0.05 Å from the perfect crystal's places, so the two walls may feel each other.", "So flat a band is near the limit of its relaxation. "]}, "run_times": ["r²SCAN+rVV10 relaxation of the unit cell in our DFT code, with starts or steps proposed by the learned potential PET-MAD, and its Berry phases (12 atoms): 59 s on 8 vCPUs (AMD EPYC).", "r²SCAN+rVV10 relaxations and elastic bands of a clean wall in our DFT code, with starts or steps proposed by the learned potential PET-MAD and a rough term for long-range fields (120 atoms): 9,138 s on 16 vCPUs (Intel Xeon Platinum 8488C).", "r²SCAN+rVV10 single points in our DFT code, with a search for lower electronic states (120 atoms): 1,878 s on 16 vCPUs (Intel Xeon).", "LDA relaxation of the unit cell in our DFT code, with starts or steps proposed by the learned potential PET-MAD, and its Berry phases (12 atoms): 176 s on 8 vCPUs (Intel Xeon).", "LDA single points in our DFT code, with a search for lower electronic states (120 atoms): 178 s on 16 vCPUs (Intel Xeon).", "HSE06 relaxation of the unit cell in our DFT code, with starts or steps proposed by the learned potential PET-MAD (12 atoms): 83 s on 8 vCPUs (Intel Xeon).", "HSE06 single points in our DFT code, with a search for lower electronic states (120 atoms): 108 s on one H100.", "r²SCAN relaxation of the unit cell in our DFT code, with starts or steps proposed by the learned potential PET-MAD, and its Berry phases (12 atoms): 52 s on 8 vCPUs (AMD EPYC).", "r²SCAN relaxations and elastic bands of a clean wall in our DFT code, with starts or steps proposed by the learned potential PET-MAD and a rough term for long-range fields (120 atoms): 5,954 s on 16 vCPUs (Intel Xeon).", "r²SCAN single points in our DFT code, with a search for lower electronic states (120 atoms): 1,183 s on 16 vCPUs (Intel Xeon).", "PBEsol relaxation of the unit cell in our DFT code, with starts or steps proposed by the learned potential PET-MAD, and its Berry phases (12 atoms): 159 s on 8 vCPUs (Intel Xeon).", "PBEsol relaxations and elastic bands of a clean wall in our DFT code, with starts or steps proposed by the learned potential PET-MAD and a rough term for long-range fields (120 atoms): 6,540 s on 16 vCPUs (AMD EPYC 9755).", "PBEsol single points in our DFT code, with a search for lower electronic states (120 atoms): 223 s on 16 vCPUs (Intel Xeon)."]}